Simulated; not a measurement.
{"formula": "V6RuIr5", "space_group": "P2/m", "property": "relaxed structure and formation energy", "method": {"name": "r²SCAN", "program": "dft", "known_error": "On magnetic metals in our tests, it missed measured formation enthalpies by 0.08 eV per atom and volumes by 2% on average. Its competing phases and elements may have used any of our builds. Put on one zero, their energies agreed within 0.13 meV per atom in nine of ten, but about one magnetic run in fifty ended in another state."}, "notes": ["A learned potential took the relaxation's first steps, and DFT finished it. No distortion of lower symmetry was looked for, except any that an order of spins or orbitals brings, so the crystal may be unstable against one.", "The values with spin–orbit coupling rest on a further run, with no atom moved and the spins started along c. All the others leave it out.", "The hull is built from a list of measured and predicted phases of these elements, in the same method. Most of those were relaxed by a learned potential and then loosely by DFT, which in a few left the potential's cell as it was.", "In our tests the cohesive energies of 22 transition metals missed by 0.4 eV per atom on average, and a compound carries its elements' errors in proportion.", "The states at the Fermi level are averaged over about 0.1 eV.", "A label such as V1 counts that element's sites, in the structure's order.", "The formation energy is relative to bcc V, hcp Ru and fcc Ir.", "Our list of phases has no other structure of this formula, so none was compared.", "r²SCAN can give a metal moments that are too large, or that the real one lacks, and can choose the wrong order."], "structure": {"cell": {"a": 4.525, "b": 5.533, "c": 6.599, "beta": 95.01}, "sites": [["V", "2i", 0, 0.2534, 0], ["V", "4o", 0.3421, 0.2458, 0.6659], ["Ru", "1d", 0.5, 0, 0], ["Ir", "1e", 0.5, 0.5, 0], ["Ir", "2m", 0.1556, 0, 0.3295], ["Ir", "2n", 0.1647, 0.5, 0.3339]], "relaxed_in": "r²SCAN", "before_relaxation": {"source": "a calculated one from the Alexandria database", "space_group": "P2/m", "cell": {"a": 4.579, "b": 5.524, "c": 6.619, "beta": 93.98}, "sites": [["V", "2i", 0, 0.2502, 0], ["V", "4o", 0.3399, 0.2488, 0.666], ["Ru", "1d", 0.5, 0, 0], ["Ir", "1e", 0.5, 0.5, 0], ["Ir", "2m", 0.1596, 0, 0.3309], ["Ir", "2n", 0.1637, 0.5, 0.3327]]}}, "values": {"formation_energy_eV_per_atom": -0.501, "energy_above_hull_meV_per_atom": 60, "cohesive_energy_eV_per_atom": 6.33, "band_gap_eV": 0.0, "states_at_fermi_level_per_eV_per_atom": 0.81, "unenhanced_sommerfeld_coefficient_mJ_per_K2_per_mol_of_atoms": 1.91, "density_g_per_cm3": 13.8, "volume_Å3_per_atom": 13.72, "magnetic_order": "antiferromagnetic", "kind_of_order_is_decided_in_this_method": true, "net_moment_μB_per_formula_unit": 0.0, "formation_energy_with_spin_orbit_eV_per_atom": -0.501, "band_gap_with_spin_orbit_eV": 0.0, "states_at_fermi_level_with_spin_orbit_per_eV_per_atom": 0.84, "dimensions_of_bonding": 3, "is_polar": false, "nearest_neighbours_Å": {"V–Ir": 2.63, "V–Ru": 2.64}, "neighbours": {"V1": "6 Ir (2 at 2.63 and 4 at 2.64 Å), 2 Ru at 2.66 Å and 4 V (1 at 2.73 and 3 at 2.80 Å) [cuboctahedron]", "V2": "7 Ir at 2.63 to 2.69 Å, 1 Ru at 2.64 Å and 4 V (2 at 2.72, 1 at 2.80 and 1 at 2.81 Å) [cuboctahedron]", "Ru": "8 V (4 at 2.64 and 4 at 2.66 Å) and 4 Ir (2 at 2.77 and 2 at 2.78 Å) [cuboctahedron]", "Ir1": "8 V (4 at 2.64 and 4 at 2.66 Å), 2 Ru at 2.77 Å and 2 Ir at 2.78 Å [cuboctahedron]", "Ir2": "8 V (4 at 2.63, 2 at 2.65 and 2 at 2.68 Å), 3 Ir (1 at 2.76 and 2 at 2.77 Å) and 1 Ru at 2.78 Å [cuboctahedron]", "Ir3": "8 V (4 at 2.64, 2 at 2.67 and 2 at 2.69 Å) and 4 Ir (1 at 2.76, 2 at 2.77 and 1 at 2.78 Å) [cuboctahedron]"}, "lowest_mixture_of_other_formulas": [{"formula": "VIr", "space_group": "Cmmm", "share_of_atoms": 0.8, "formation_energy_eV_per_atom": -0.605, "structure_is_from": "the Materials Project"}, {"formula": "V3Ru5", "space_group": "Pbam", "share_of_atoms": 0.133, "formation_energy_eV_per_atom": -0.29, "structure_is_by_analogy": true}, {"formula": "V3Ir", "space_group": "Pm-3n", "share_of_atoms": 0.067, "formation_energy_eV_per_atom": -0.563, "structure_is_from": "the Materials Project"}], "energy_above_that_mixture_meV_per_atom": 60}, "run_times": {"relaxation_and_ground_state": ["The learned potential PET-OMat, first guess at the structure, which DFT may not use (12 atoms): 9 s on 4 vCPUs (Intel Xeon).", "r²SCAN single point, 2 runs (12 atoms): 31 s (280 k-points, light settings) and 66 s (60 k-points, spin-polarised) on 4 vCPUs (Intel Xeon).", "r²SCAN single point, 52 runs (spin-polarised): from 14 s (12 atoms, 288 k-points, light settings) to 4.0 min (24 atoms, 144 k-points, light settings) on 16 vCPUs (Intel Xeon), summing to 63 min.", "r²SCAN relaxation, 10 runs (spin-polarised): from 56 s (12 atoms, 240 k-points, 6 steps) to 3.0 min (24 atoms, 288 k-points, 4 steps) on 16 vCPUs, summing to 17 min.", "r²SCAN single point, 3 runs (spin-polarised, light settings): from 3.0 min (24 atoms, 140 k-points) to 22 min (12 atoms, 280 k-points) on 16 vCPUs (Intel Xeon), summing to 30 min.", "r²SCAN single point with band energies, 2 runs (24 atoms, 288 k-points, bands at 177 k-points, spin-polarised): 4.7 to 5.4 min each on 16 vCPUs (Intel Xeon).", "r²SCAN single point with density of states (24 atoms, 64 k-points, 512-point k-mesh for the density of states, spin-polarised): 65 s on 16 vCPUs (Intel Xeon).", "r²SCAN+SOC single point with density of states (24 atoms, 64 k-points, 512-point k-mesh for the density of states): 7.3 min on 16 vCPUs (Intel Xeon).", "Together these used 35 vCPU-hours."]}}